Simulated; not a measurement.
{"formula": "La6Pt3Ag", "space_group": "P2_1/m", "property": "magnetic ground state among collinear orders", "method": {"name": "r²SCAN", "program": "dft", "known_error": "On metals with no moment on V to Ni or in an f shell in our tests, it told rightly whether a magnet has a net moment or is an antiferromagnet in 4 of 7, gave moments to 7 of 18 that have no magnetic order, and made weak magnets' moments several times too large. Its competing phases and elements may have used any of our builds. Put on one zero, their energies agreed within 0.13 meV per atom in nine of ten, but about one magnetic run in fifty ended in another state."}, "notes": ["The moments are spins alone, and a site's is that within a sphere whose radius is about 0.4 of its atom's shortest bond.", "A label such as La6 counts that element's sites, in the structure's order.", "The values with spin–orbit coupling rest on a further run, with no atom moved and the spins started along c. All the others leave it out.", "The polarisation is averaged over about 0.1 eV."], "caution": "Some of these results are doubtful; see the notes after them.", "structure": {"cell": {"a": 12.319, "b": 4.272, "c": 12.959, "beta": 111.81}, "sites": [["La", "2e", 0.0541, 0.25, 0.3913], ["La", "2e", 0.2406, 0.25, 0.7801], ["La", "2e", 0.4061, 0.25, 0.5635], ["La", "2e", 0.445, 0.25, 0.1057], ["La", "2e", 0.7449, 0.25, 0.7479], ["La", "2e", 0.9142, 0.25, 0.0629], ["Pt", "2e", -0.0009, 0.25, 0.7762], ["Pt", "2e", 0.4235, 0.25, 0.3375], ["Pt", "2e", 0.668, 0.25, 0.0515], ["Ag", "2e", 0.7938, 0.25, 0.4252]], "relaxed_in": "r²SCAN", "starting_structure": "a calculated one from the Alexandria database"}, "values": {"magnetic_order": "ferromagnetic", "kind_of_order_is_decided_in_this_method": true, "net_moment_μB_per_formula_unit": 0.36, "magnetisation_T": 0.013, "site_moments_μB": {"La6": 0.07}, "spin_polarisation_at_fermi_level_percent": 1, "with_spin_orbit": {"net_spin_moment_μB_per_formula_unit": 0.36}, "without_it_on_the_same_k_points": {"net_spin_moment_μB_per_formula_unit": 0.37}, "list_of_orders": [{"order": "parallel spins", "energy_meV_per_magnetic_atom": 0}, {"order": "no moments", "energy_meV_per_magnetic_atom": 15.9}]}, "ground_state": {"method": "r²SCAN", "program": "dft", "energy_above_hull_meV_per_atom": 57}, "notes_on_the_results": {"notes": ["By their coarse meshes of k-points, the list's energies can be several meV off.", "DFT often gives a metal weak moments that the real one lacks, so this one's may not be real.", "This is the lowest state found from ten collinear starts. The list's distances and energies, per magnetic atom, are from rougher runs with fewer k-points, on the structure relaxed from parallel spins. With the full k-points, and relaxed only where that promised a gain, the best other state lies 15.8 meV per magnetic atom higher. Most of the moment lies outside the spheres of the atoms that count as magnetic, so these energies aren't couplings between those atoms' spins. The atoms that count as magnetic here are 1/6 of the La."]}}